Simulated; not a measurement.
{"formula": "ZrVAg", "space_group": "P4/nmm", "property": "relaxed structure and formation energy", "method": {"name": "r²SCAN", "program": "dft", "known_error": "On magnetic metals in our tests, it missed measured formation enthalpies by 0.08 eV per atom and volumes by 2% on average. Its competing phases and elements may have used any of our builds. Put on one zero, their energies agreed within 0.13 meV per atom in nine of ten, but about one magnetic run in fifty ended in another state."}, "notes": ["A learned potential took the relaxation's first steps, and DFT finished it. No distortion of lower symmetry was looked for, except any that an order of spins or orbitals brings, so the crystal may be unstable against one.", "The hull is built from a list of measured and predicted phases of these elements, in the same method. Most of those were relaxed by a learned potential and then loosely by DFT, which in a few left the potential's cell as it was.", "In our tests the cohesive energies of 22 transition metals missed by 0.4 eV per atom on average, and a compound carries its elements' errors in proportion.", "The states at the Fermi level are averaged over about 0.1 eV.", "The formation energy is relative to ω-Zr (lower in r²SCAN than its usual form), bcc V and fcc Ag.", "Our list of phases has no other structure of this formula, so none was compared."], "caution": "Some of these results are doubtful; see the notes after them.", "values": {"formation_energy_eV_per_atom": 0.002, "energy_above_hull_meV_per_atom": 84, "cohesive_energy_eV_per_atom": 4.41, "band_gap_eV": 0.0, "states_at_fermi_level_per_eV_per_atom": 0.85, "unenhanced_sommerfeld_coefficient_mJ_per_K2_per_mol_of_atoms": 2.0, "density_g_per_cm3": 7.65, "volume_Å3_per_atom": 18.09, "magnetic_order": "antiferromagnetic", "kind_of_order_is_decided_in_this_method": true, "net_moment_μB_per_formula_unit": 0.0, "dimensions_of_bonding": 3, "is_polar": false, "nearest_neighbours_Å": {"V–V": 2.59, "Ag–Ag": 2.87, "Zr–V": 2.89}, "neighbours": {"Zr": "5 V (4 at 2.89 and 1 at 3.27 Å), 4 Ag at 3.08 Å and 4 Zr at 3.09 Å", "V": "8 V (4 at 2.59 and 4 at 3.09 Å) and 5 Zr (4 at 2.89 and 1 at 3.27 Å)", "Ag": "8 Ag (4 at 2.87 and 4 at 3.09 Å) and 4 Zr at 3.08 Å [cuboctahedron]"}, "lowest_mixture_of_other_formulas": [{"formula": "ZrAg", "space_group": "P4/nmm", "share_of_atoms": 0.667, "formation_energy_eV_per_atom": -0.123, "structure_is_from": "the Materials Project"}, {"formula": "V", "share_of_atoms": 0.333}], "energy_above_that_mixture_meV_per_atom": 84}, "structure": {"origin_choice": 2, "cell": {"a": 3.093, "c": 11.346}, "sites": [["Zr", "2c", 0.25, 0.25, 0.2274], ["V", "2c", 0.25, 0.25, 0.9391], ["Ag", "2c", 0.25, 0.25, 0.582]], "relaxed_in": "r²SCAN", "before_relaxation": {"source": "a calculated one from the Alexandria database", "space_group": "P4/nmm", "origin_choice": 2, "cell": {"a": 3.101, "c": 11.317}, "sites": [["Zr", "2c", 0.25, 0.25, 0.2221], ["V", "2c", 0.25, 0.25, 0.9436], ["Ag", "2c", 0.25, 0.25, 0.585]]}}, "notes_on_the_results": {"notes": ["Only some starts reach its moments, and DFT often gives such a metal moments that the real one lacks, so this one's may not be real.", "In its magnetic order, a distortion strains the crystal by up to 0.6%, which is averaged out in the structure that is given."]}, "run_times": {"relaxation_and_ground_state": ["The learned potential PET-OMat, first guess at the structure, which DFT may not use (6 atoms): 9 s on 4 vCPUs (Intel Xeon).", "r²SCAN single point, 12 runs: from 8 s (6 atoms, 288 k-points, light settings) to 33 s (12 atoms, 144 k-points, spin-polarised, light settings) on 4 vCPUs (AMD EPYC), summing to 3.2 min.", "r²SCAN single point, 2 runs (12 atoms, spin-polarised): 14 s (144 k-points, light settings) and 28 s (384 k-points) on 16 vCPUs (AMD EPYC).", "r²SCAN relaxation, 2 runs (6 atoms, 392 k-points): 12 s (7 steps) and 20 s (6 steps) on 4 vCPUs (AMD EPYC).", "r²SCAN relaxation, 4 runs: from 10 s (6 atoms, 768 k-points, 5 steps) to 64 s (12 atoms, 384 k-points, spin-polarised, 11 steps) on 16 vCPUs (AMD EPYC), summing to 2.1 min.", "r²SCAN single point with band energies (12 atoms, 384 k-points, bands at 207 k-points, spin-polarised): 31 s on 16 vCPUs (AMD EPYC).", "Together these used 70 vCPU-minutes."]}}